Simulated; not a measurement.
{"formula": "BaZn2As2", "space_group": "Pnma", "property": "vacancy", "of": {"defect": "As vacancy", "site": ["As", "4c", 0.4788, 0.25, 0.6595], "charge": 0}, "method": {"name": "r²SCAN supercell, relaxed in a fixed cell", "program": "dft", "known_error": "In 25 pure metals the vacancy's energy was 0.3 eV from the measured one on average and up to 1.1 eV off, and five vacancies other than O's in compounds with a gap were 0.2 to 1.1 eV too low; no alloy or metallic compound was checked, and of magnetic compounds only two oxides, whose O vacancies were 0.3 and 0.9 eV too high."}, "notes": ["It is in a supercell of 60 atoms that repeats every 10.0 Å.", "In the compound the chemical potential of As is at most its element's, and wherever it is lower, the vacancy costs less by as much.", "This functional tends to spread electrons that may really be localised, with a distortion and a deep level, and no starting structure was made to localise a single one.", "Only the neutral defect was calculated, though in a crystal with a gap a charged one may cost less.", "An element's sites are numbered in the order in which the structure lists them."], "caution": "Some of these results are doubtful; see the notes after them.", "structure": {"cell": {"a": 10.032, "b": 4.246, "c": 10.874}, "sites": [["Ba", "4c", 0.247, 0.25, 0.3262], ["Zn", "4c", 0.048, 0.25, 0.6172], ["Zn", "4c", 0.099, 0.25, 0.0505], ["As", "4c", 0.3504, 0.25, 0.0399], ["As", "4c", 0.4788, 0.25, 0.6595]], "relaxed_in": "r²SCAN", "starting_structure": "a measured one from the Crystallography Open Database"}, "values": {"formation_energy_with_its_atom_put_in_its_element_eV": 3.2, "the_same_with_no_atom_moved_eV": 3.38, "element_as": "black As (space group Cmce, not its usual form)", "change_of_net_moment_muB": null}, "ground_state": {"method": "r²SCAN", "program": "dft", "energy_above_hull_meV_per_atom": 0, "magnetic_order": "none"}, "notes_on_the_results": {"notes": ["Of the sites that DFT relaxed, the cheapest is As2.", "Relaxing moves the nearest atoms: 4 Zn by between 0.40 Å inwards and 0.34 Å outwards. The distances that shorten by 0.4 Å or more, to under 3.6 Å, are 2 Zn–Zn from 3.11 to 2.65 Å.", "It has no moment in this cell, where both spins share an odd number of electrons equally, though a lone vacancy would have at least one unpaired. The crystal's gap in r²SCAN is 0.54 eV, and the vacancy leaves 1.0 electrons in the conduction band or near it. Electrons or holes crowd the band of so small a cell, and an estimate of that, 0.11 eV, has been taken off the energy. Even so, the vacancy's energy can lie 0.5 eV from a lone one's.", "A learned potential (PET-OMat) gave DFT its first guesses, and found no other low minimum by pushing the atoms around this vacancy. From the undistorted crystal, DFT reached the same energy. Also relaxed: As1, 0.06 eV higher (its largest move is Zn's 0.32 Å and its highest filled level lies about 0.7 eV above the valence band).", "The remaining notes are on the crystal's structure and ground state.", "Learned potentials relaxed some other structures of this formula and put them higher, and DFT didn't calculate them, so one may still be lower.", "At its size, the gap in r²SCAN is typically 20 to 40% too narrow, by our tests, and can be under half the real one."]}, "run_times": {"this_property": ["The learned potential PET-OMat, relaxations of a supercell with a vacancy (59 atoms, 2 defect positions): 43 s on 16 vCPUs (AMD EPYC).", "r²SCAN relaxation in a fixed cell, 5 runs (8 k-points): from 38 s (60 atoms, 4 steps) to 87 s (59 atoms, 12 steps) on 16 vCPUs (AMD EPYC), summing to 5.0 min.", "r²SCAN single point, 12 runs (59 atoms): from 22 s (8 k-points) to 70 s (8 k-points, spin-polarised) on 16 vCPUs (AMD EPYC), summing to 9.6 min.", "r²SCAN single point, 2 runs (20 atoms): 31 s (24 k-points) and 40 s (108 k-points) on 4 vCPUs (Intel Xeon).", "Together these used 4.2 vCPU-hours.", "Its runs, timed or not, include those on the perfect crystal, but not any shared ones behind its element's energy."]}}